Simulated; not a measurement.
{"material": "amorphous Si₅₈P₁₆Ti₁₅B₁₁ oxide", "nominal_atomic_percent": {"B": 3.64, "O": 66.94, "P": 5.29, "Si": 19.17, "Ti": 4.96}, "how_its_cells_were_made": "The learned potential PET-MAD-S 1.6 cooled 6 melts of about 99 atoms (starting temperature 4300 to 4500 K) at 120 K/ps, with its pressure corrected to DFT's, to 45% of their starting temperature, and then to 300 K in a few ps. VASP, in r²SCAN+rVV10 without spin, then relaxed each glass's atoms and volume at 0 K. Springs kept the hot anions from pairing. So fast a quench leaves more disorder than a real glass has, and the composition may really crystallise or unmix.", "cell": "Number 4 of 6. One cell's values scatter about the glass's.", "atoms_in_the_cell": {"B": 5, "O": 68, "P": 5, "Si": 19, "Ti": 5}, "structure": {"method": "A learned potential's quench, last relaxed in r²SCAN+rVV10 by our DFT code.", "cubic_cell_side_angstrom": 11.253, "positions_angstrom": {"B": [[9.18, 11.25, 4.23], [8.22, 3.38, 9.28], [9.74, 9.04, 4.87], [0.68, 1.07, 1.98], [0.21, 6.46, 9.02]], "O": [[3.04, 3.65, 6.1], [5.16, 9.48, 8.82], [10.29, 0.5, 4.9], [0.68, 1.45, 6.41], [5.67, 6.14, 0.44], [10.96, 0.91, 1.04], [5.13, 2.46, 3.9], [10.19, 6.18, 1.04], [4.13, 8.61, 11.11], [1.12, 6.67, 8.01], [5.4, 7.51, 4.61], [2.63, 6.16, 5.74], [4.86, 1.58, 9.03], [10.1, 2.95, 5.52], [0.93, 3.21, 10.87], [1.14, 0.07, 2.79], [0.15, 10.76, 8.08], [9.45, 5.28, 6.47], [7.09, 8.68, 6.77], [1.05, 6.65, 3.35], [0.18, 8.44, 1.16], [5.14, 4.49, 9.26], [8.11, 4.58, 8.63], [3.29, 6.62, 1.98], [6.67, 0.28, 7.67], [9.6, 0.43, 9.8], [5.56, 2.21, 0.2], [9.13, 8.29, 11.1], [8.61, 0.75, 3.28], [8.72, 7.14, 8.17], [8.21, 10.02, 1.65], [2.62, 8.46, 6.95], [4.68, 11.15, 10.85], [7.42, 7.54, 1.7], [10.56, 5.45, 8.88], [1.47, 4.83, 1.56], [9.46, 5.0, 3.41], [8.13, 1.27, 0.8], [8.79, 10.0, 4.58], [7.92, 4.94, 1.29], [2.42, 9.16, 2.88], [7.36, 2.38, 8.95], [1.25, 2.31, 2.14], [7.53, 3.1, 4.93], [4.54, 10.02, 6.07], [7.27, 5.78, 5.1], [3.22, 5.82, 10.41], [4.9, 5.08, 5.16], [10.79, 8.92, 4.03], [2.09, 10.38, 5.1], [1.36, 1.7, 8.86], [2.85, 4.72, 3.79], [3.16, 1.88, 10.74], [10.31, 3.61, 1.36], [6.15, 0.34, 2.31], [9.22, 3.14, 10.18], [5.74, 2.55, 6.74], [3.81, 0.18, 3.38], [0.17, 7.27, 10.12], [2.66, 3.95, 8.98], [6.2, 0.64, 4.92], [6.01, 5.64, 2.99], [6.66, 9.27, 10.97], [9.56, 1.1, 7.21], [9.62, 8.26, 5.98], [2.64, 11.09, 7.49], [3.65, 6.12, 8.04], [9.01, 9.78, 8.07]], "P": [[3.79, 5.04, 9.17], [5.91, 6.15, 4.48], [10.44, 1.59, 5.99], [4.68, 1.45, 10.59], [3.33, 4.82, 5.27]], "Si": [[9.83, 11.11, 8.33], [2.42, 10.64, 3.53], [5.18, 9.64, 10.43], [9.46, 4.95, 1.79], [0.69, 3.49, 1.19], [7.73, 0.27, 1.99], [6.78, 6.05, 1.61], [7.84, 8.77, 0.71], [6.18, 1.78, 8.08], [9.2, 5.6, 8.03], [8.61, 8.44, 7.24], [1.27, 0.61, 7.71], [6.16, 2.3, 5.2], [5.26, 0.84, 3.56], [2.47, 6.88, 7.2], [2.17, 5.71, 2.7], [2.08, 2.71, 9.86], [10.52, 7.52, 0.2], [2.97, 9.93, 6.38]], "Ti": [[0.78, 8.37, 2.86], [9.62, 1.63, 11.16], [5.91, 9.95, 7.24], [4.05, 6.88, 0.38], [8.72, 4.49, 5.02]]}}, "density": {"method": "The volume that VASP's r²SCAN+rVV10 gave after the learned potential's quench.", "known_error": "It was 4% from the measured density (root mean square) in 45 oxide glasses and dense films.", "g_per_cm3": 2.41}, "thermal_conductivity": {"method": "Calculated by the harmonic theory of Allen and Feldman, in r²SCAN+rVV10 without spin, by our plane-wave PAW DFT code. That relaxed the cell's atoms again at its volume, to 0.003 eV/Å, and found its force constants by perturbation theory, at 500 eV and Γ. They were interpolated to 4×4×4 wavevectors, with the long-ranged forces of the Born charges. A mode's diffusivity sums its couplings to the others by the heat flux, and we gave that sum's delta function a Gaussian's standard deviation of 1.5 meV, which is four spacings of the lower half of the modes. The modes have Bose–Einstein statistics, and the structure is frozen at every temperature. Anharmonicity, the long free paths of sound waves, any electrons' heat and a film's interfaces are left out.", "known_error": "It usually reads low, and it failed its check on films. For about 55 bulk oxide glasses at room temperature, it gave a median 0.8 of the measured value, and 0.65 to 1.1 for eight in ten. About a quarter of those were measured as diffusivities, which we multiplied by our own heat capacities. For 19 oxide and nitride films the median was 0.8 too, but that range was 0.5 to 1.6, and it predicted the changes between one laboratory's films no better than assuming none. In–Zn and In–Ga–Zn oxides read 0.45 to 0.75, and no oxide of Hf or Zr could be checked. Other temperatures are nearly unchecked, and the cold values can be much lower still, as Si₃N₄'s was at 100 K.", "at_300_k_w_per_m_k": 0.794, "along_x_y_and_z_at_300_k_w_per_m_k": [0.769, 0.806, 0.807], "by_temperature_w_per_m_k": {"100 K": 0.426, "150 K": 0.568, "200 K": 0.666, "250 K": 0.739, "300 K": 0.794, "400 K": 0.873, "500 K": 0.924, "600 K": 0.959}}, "dielectric_response": {"method": "Perturbation theory in r²SCAN+rVV10 by our DFT code, on a shifted 2×2×2 mesh, with the ions' part from the harmonic modes at Γ. One soft mode can dominate that part in a cell.", "known_error": "These weren't themselves checked against measurements. In 356 oxide cells both constants were a median 2% above those of a method in VASP, whose static constant erred by about 25% against measured oxides. That one was 1.6 to 1.8 times too high for five of nine films with much La or Zr, and only 0.4 to 0.6 of the four highest measured constants, those of Nb₂O₅, SrTa₂O₆, LaLuO₃ and a bismuth borate.", "electronic_dielectric_constant": 2.47, "static_dielectric_constant": 4.81, "mean_born_charges_e": {"B": 2.43, "O": -1.69, "P": 3.54, "Si": 3.47, "Ti": 3.88}}, "run_times": ["r²SCAN+rVV10 relaxation, perturbation theory with a field and Allen–Feldman sums in our DFT code (102 atoms): 482 s on 16 vCPUs (AMD EPYC)."]}